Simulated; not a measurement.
{"formula": "YSc5Al4", "space_group": "P4/mmm", "property": "magnetic moments under pressure", "method": {"name": "r²SCAN, from cells of slightly less and more volume with the shape and atoms relaxed, at 0 K", "program": "dft", "known_error": "In our tests of r²SCAN on three strongly magnetic metals, the net moment's fall with pressure was within 12% of the measured one in two of them, but three times too small in YFe₂, and in 29 crystals whose d ln m/d ln V was 1 or more, another meta-GGA found no magnetic order in half, and typically differed by a factor of two in the rest."}, "caution": "The crystal's structure or ground state is in some doubt; see the notes after the results.", "structure": {"cell": {"a": 3.383, "c": 18.494}, "sites": [["Y", "1a", 0, 0, 0], ["Sc", "1d", 0.5, 0.5, 0.5], ["Sc", "2h", 0.5, 0.5, 0.1345], ["Sc", "2h", 0.5, 0.5, 0.3187], ["Al", "2g", 0, 0, 0.2267], ["Al", "2g", 0, 0, 0.4094]], "relaxed_in": "r²SCAN", "starting_structure": "a calculated one from the Alexandria database"}, "values": {"log_moment_slope_with_log_volume": 3.17, "hydrostatic_bulk_modulus_GPa": 69.0}, "ground_state": {"method": "r²SCAN", "program": "dft", "energy_above_hull_meV_per_atom": 55, "magnetic_order": "ferromagnetic", "kind_of_order_is_decided_in_this_method": false}, "notes_on_the_results": {"notes": ["With 2% less and more volume (steps of 0.02 in ln V), and the shape and atoms relaxed, in the same magnetic order, the pressure changes by +1.43 and −1.33 GPa, which is a bulk modulus of 69.0 GPa. Each 1% of volume changes a by 0.35% and c by 0.31%.", "The integral of the spin density's size, which is 0.08 μB per atom, changes by −5.78% when squeezed and by +6.90% when stretched, so d ln m/d ln V is 3.17. The net moment changes by −0.035 and +0.044 μB per formula unit.", "The remaining notes are on the crystal's structure and ground state.", "The magnetic order is undecided, since the lowest states are too close to rank with confidence. DFT often gives a metal weak moments that the real one lacks, so this one's may not be real."]}, "run_times": {"this_property": ["r²SCAN relaxation in a fixed cell, 7 runs (10 atoms, 484 k-points, spin-polarised): from 18 s (2 steps) to 53 s (3 steps) on 16 vCPUs, summing to 4.3 min."]}}